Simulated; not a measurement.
{"step": "Ir(PF3)* → Ir* + PF3*", "face": "Ir(111)", "about": "Part of a network of reactions for the thermal atomic layer deposition of Ir on itself. The slab was cut from the crystal at rev-vdW-DF2's lattice (a = 3.859 Å), and is 11.1 Å thick, with its lowest 67% of atoms held. In rev-vdW-DF2's tests of this slab with Cl, CO and an adatom, a finer k-mesh than the energies' moved an energy of adsorption by up to 0.02 eV (1.0%), a wider cell (where the site was the same) by 0.05 eV (2.3%), and more held layers by 0.06 eV (2.9%), where the percentages are of those energies' mean size.", "method": "Plane-wave PAW DFT in our DFT code. rev-vdW-DF2 made the structures and vibrations, from starts that learned potentials proposed, and r²SCAN+rVV10, optB88-vdW and RPBE are single points on those structures. optB88-vdW is close kin to rev-vdW-DF2, so their agreement shows little, and RPBE has no dispersion, so it binds large fragments too weakly. A star marks what is adsorbed. Each fragment is alone in its cell on a clean face, where a film that grows is crowded and rough. Energies are electronic, with no zero-point energy unless they say so. The slab is Ir96, with its lowest 64 atoms held, in a cell of 1.03 nm² by 27.5 Å, with a dipole correction. Its k-mesh is 2×2 shifted for structures and 3×3 shifted for energies, which are extrapolated from a Gaussian smearing of 0.2 eV. Each energy had a search for lower electronic states. rev-vdW-DF2's also tested for a magnet, and the other methods have spin only where it found one. Wavenumbers are with the slab held still, so by the reduced mass the stretch of a bond to one of its atoms is too low, by up to about half where that atom is much the lighter. Reactants and products are each at their lowest found, and apart, from runs that aren't among those timed here. Atoms count as bonded within 1.22 times the sum of their covalent radii plus 0.1 Å, and hollows of different stacking aren't told apart.", "search": "The learned potential PET-MAD began 18 scans and 40 guesses with the bonds half made, and refined the lowest, which it also tried at 24 other places. Another learned potential climbed from 32 copies of the lowest tops. DFT tried 3 of the lowest paths, and a lower one may exist. Moves between sites and conformers are taken to be faster than the step. One calculator jumped between all these structures, which is the likely cause of any warning on its trajectory's energy.", "known_errors": ["Against 15 barriers of small molecules on Ru, Rh, Ir and NiAl, derived from measurements (three are those of functionals that match molecular beams, one of them RPBE), the mean absolute error was 0.41 eV (46% of the mean size) in rev-vdW-DF2, 0.50 (55%) in r²SCAN+rVV10, 0.35 (39%) in optB88-vdW and 0.16 (18%) in RPBE. On average rev-vdW-DF2 put the 7 from the gas 0.56 eV (77%) too low, the 5 splittings on the surface 0.29 eV (31%) too low and the 3 recombinations 0.28 eV (22%) too high. In rev-vdW-DF2, 29 differences between them of over 0.2 eV (0.87 on average) were 58% off, and 86% had the right sign. So rev-vdW-DF2 missed our pass mark (0.2 eV and 25%, with differences under 50% off and 85% right in sign). RPBE met it. Trends between faces are barely tested. No measured case had a halogen, a precursor or a large ligand, or was on Mo or a silicide.", "In all 26 whole reactions that were checked against tabulated enthalpies (of metal halides, carbonyls and RuO₄), all four methods put the way from the gaseous precursor to the film too far uphill, by a mean 1.6 to 1.9 eV a molecule (47% to 57% of the mean size). Their spread doesn't show this error, and how it's shared among the steps is unknown.", "A random 162 steps were searched again on PET-MAD alone, about three times as hard and from another seed. In rev-vdW-DF2 its top was over 0.1 eV lower (about 14% of a typical barrier) in 24, and that much higher in 11. Only 10 of the lower ones were converged saddles that lead to the products, and those were at most 0.5 eV lower.", "As a test of the program alone, VASP made r²SCAN+rVV10 single points on the same structures for 1099 steps of smaller fragments without spin. Its barriers differed from our DFT code's by a mean 0.004 eV (0.6% of their mean size), and by at most 0.03."], "outcome": "The top is a saddle that was converged on DFT's forces, with a negative curvature along its mode. DFT relaxations from its two sides gave the structures before and after it. Those could stop at 0.05 eV/Å, so either may be a shelf and no true minimum.", "top_above_the_reactants_eV": {"rev-vdW-DF2": 0.57, "r²SCAN+rVV10": 0.53, "optB88-vdW": 0.57, "RPBE": 0.82, "range": "0.29 eV, 47% of their mean size (0.04 eV without RPBE)"}, "reaction_energy_eV": {"rev-vdW-DF2": -0.04, "r²SCAN+rVV10": -0.12, "optB88-vdW": -0.03, "RPBE": 0.21, "range": "0.33 eV, of values near zero (0.09 eV without RPBE)", "signs": "differ, but only by RPBE's"}, "rates": {"about": "By transition-state theory, at kT/h over the highest in free energy of the top and the two sides, with no tunnelling, diffusion or count of equivalent paths. Where two fragments meet, a constant is per site, and is to be multiplied by both coverages. The adsorbate's atoms vibrate harmonically on a rigid slab, with imaginary modes and those under 50 cm⁻¹ raised to that, which understates the entropy of what is loosely bound.", "°C": [200, 300, 400], "forward": {"rev-vdW-DF2_zero_point_change_to_the_top_eV": -0.01, "rev-vdW-DF2_prefactor_over_the_top_at_300_°C_per_s": "1.7e+12", "log10_rate_constant_per_s": {"rev-vdW-DF2": [6.2, 7.3, 8.0], "r²SCAN+rVV10": [6.7, 7.7, 8.4], "optB88-vdW": [6.3, 7.3, 8.1], "RPBE": [3.6, 5.1, 6.2], "range": [3.1, 2.6, 2.2], "range_without_RPBE": [0.5, 0.4, 0.4]}}, "backward": {"rev-vdW-DF2_zero_point_change_to_the_top_eV": -0.02, "rev-vdW-DF2_prefactor_over_the_top_at_300_°C_per_s": "2.9e+12", "log10_rate_constant_per_s": {"rev-vdW-DF2": [6.2, 7.3, 8.1], "r²SCAN+rVV10": [5.7, 6.9, 7.8], "optB88-vdW": [6.3, 7.4, 8.2], "RPBE": [6.2, 7.3, 8.1], "range": [0.6, 0.5, 0.4], "range_without_RPBE": [0.6, 0.5, 0.4]}}}, "in_rev-vdW-DF2": {"apart": {"Ir(PF3)*": "Ir to 3 Ir", "Ir*": "Ir to 3 Ir", "PF3*": "P to 1 Ir"}, "along_the_path": {"before": {"eV_against_the_top_on_the_structures_mesh": -0.11, "parting_Ir1–P3_Å": 2.39, "bonded": "Ir to 3 Ir; P to 1 Ir"}, "top": {"eV_against_the_top_on_the_structures_mesh": 0.0, "parting_Ir1–P3_Å": 2.77, "bonded": "Ir to 4 Ir; P to 1 Ir"}, "after": {"eV_against_the_top_on_the_structures_mesh": -0.47, "parting_Ir1–P3_Å": 3.53, "bonded": "Ir to 3 Ir; P to 1 Ir"}}, "at_the_top": {"bonds_to_the_slab_Å": {"Ir1–Ir(s)": [2.4, 2.4, 2.92, 2.98], "P3–Ir(s)": [2.18]}, "own_bonds_Å": {"Ir1–P3": 2.77, "F2–P3": 1.59, "P3–F4": 1.59, "P3–F5": 1.59}, "bader_charge_e": 0.01, "bader_charges_e": {"Ir1": -0.03, "F2": -0.8, "P3": 2.43, "F4": -0.8, "F5": -0.8}, "work_function_eV": {"clean": 5.75, "with_it": 5.47}, "d_band_centre_of_the_bonded_atoms_when_clean_eV": -2.13, "largest_move_of_a_slab_atom_Å": 0.33, "wavenumbers_cm-1": "84i 34 50 54 107 154 168 201 216 289 379 499 769 798 809", "structure_Å": "Ir1 0.00 0.00 1.91; F2 2.58 -0.08 3.43; P3 2.34 -1.35 2.51; F4 3.65 -2.11 2.99; F5 1.36 -2.20 3.43; Ir(s) 2.18 -1.26 0.33; Ir(s) 0.82 1.27 0.04; Ir(s) -0.69 -1.34 0.04; Ir(s) -1.96 1.13 0.06"}}, "run_times": ["a search for a fragment's poses with the learned potential PET-MAD (101 atoms): 1,063 s on 16 vCPUs (AMD EPYC).", "a search for a step's saddles with the learned potential PET-MAD (101 atoms): 2,150 s on 16 vCPUs (AMD EPYC).", "rev-vdW-DF2 search for a saddle and its ends in our DFT code, with the learned potential PET-MAD choosing the steps, 5 runs (101 atoms): 326 to 1,499 s each on 16 vCPUs (AMD EPYC).", "rev-vdW-DF2 relaxation of a slab in our DFT code (96 atoms): 58 s on 16 vCPUs (AMD EPYC).", "rev-vdW-DF2 single point on a slab in our DFT code, with a search for lower electronic states, 3 runs (96 to 101 atoms): 30 to 575 s each on 16 vCPUs (AMD EPYC).", "r²SCAN+rVV10 single point on a slab in our DFT code, with a search for lower electronic states, 2 runs (96 to 101 atoms): 206 to 225 s each on 16 vCPUs (AMD EPYC).", "optB88-vdW single point on a slab in our DFT code, with a search for lower electronic states, 2 runs (96 to 101 atoms): 52 to 68 s each on 16 vCPUs (AMD EPYC).", "RPBE single point on a slab in our DFT code, with a search for lower electronic states, 2 runs (96 to 101 atoms): 39 to 65 s each on 16 vCPUs (AMD EPYC).", "searches for saddles and their ends with a learned potential, and not DFT (101 atoms): 19 s on one shared H100.", "rev-vdW-DF2 force constants of an adsorbate by finite differences in our DFT code (101 atoms): 641 s on 16 vCPUs (AMD EPYC)."]}